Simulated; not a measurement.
{"formula": "Ca3GeSi2O9", "space_group": "P-1", "property": "electric field gradients and quadrupole couplings", "method": {"name": "r²SCAN", "program": "dft", "known_error": "In our tests on 74 crystals, 83 quadrupole couplings of various elements lay typically 10% from the measured ones, and within 25% four times in five, though small ones can be far off."}, "notes": ["The gradients are for atoms at rest. Vzz is the tensor's principal value of largest size. A coupling is the size of eQVzz/h, for the isotope's tabulated quadrupole moment Q (Stone, IAEA, INDC(NDS)-0833, 2021). A site's number counts its element's sites in the structure's order.", "The remaining notes are on the crystal's structure and ground state.", "The gap in r²SCAN is typically 20 to 30% too narrow, by our tests."], "structure": {"cell": {"a": 7.141, "b": 7.398, "c": 7.987, "alpha": 103.35, "beta": 95.09, "gamma": 90.45}, "sites": [["Ca", "2i", 0.0323, 0.2564, 0.0067], ["Ca", "2i", 0.2659, 0.9206, 0.7099], ["Ca", "2i", 0.2668, 0.4319, 0.7074], ["Ge", "2i", 0.2279, 0.109, 0.3183], ["Si", "2i", 0.2265, 0.5522, 0.3191], ["Si", "2i", 0.4436, 0.7722, 0.1017], ["O", "2i", 0.0228, 0.0333, 0.1874], ["O", "2i", 0.0334, 0.5671, 0.2013], ["O", "2i", 0.238, 0.1259, 0.5347], ["O", "2i", 0.2305, 0.6358, 0.5229], ["O", "2i", 0.2738, 0.3306, 0.2801], ["O", "2i", 0.2989, 0.7237, 0.9304], ["O", "2i", 0.3323, 0.2362, 0.9064], ["O", "2i", 0.4024, 0.6383, 0.2368], ["O", "2i", 0.4158, 0.9874, 0.2156]], "relaxed_in": "r²SCAN", "starting_structure": "a calculated one from the Materials Project"}, "values": {"sites": {"Ca1": {"Vzz_1e21_V_per_m2": 1.32, "asymmetry": 0.54, "isotope": "43Ca", "quadrupole_coupling_size_MHz": 1.3, "highest_NQR_line_MHz": 0.27}, "Ca2": {"Vzz_1e21_V_per_m2": -1.77, "asymmetry": 0.64, "isotope": "43Ca", "quadrupole_coupling_size_MHz": 1.74, "highest_NQR_line_MHz": 0.357}, "Ca3": {"Vzz_1e21_V_per_m2": -2.63, "asymmetry": 0.2, "isotope": "43Ca", "quadrupole_coupling_size_MHz": 2.6, "highest_NQR_line_MHz": 0.554}, "Ge": {"Vzz_1e21_V_per_m2": -11.7, "asymmetry": 0.46, "isotope": "73Ge", "quadrupole_coupling_size_MHz": 55.4, "highest_NQR_line_MHz": 9.07}, "Si1": {"Vzz_1e21_V_per_m2": -3.59, "asymmetry": 0.45}, "Si2": {"Vzz_1e21_V_per_m2": -4.47, "asymmetry": 0.56}, "O1": {"Vzz_1e21_V_per_m2": 8.85, "asymmetry": 0.14, "Vzz_axis": "towards a neighbouring Ge", "isotope": "17O", "quadrupole_coupling_size_MHz": 5.48, "highest_NQR_line_MHz": 1.64}, "O2": {"Vzz_1e21_V_per_m2": 4.32, "asymmetry": 0.11, "Vzz_axis": "towards a neighbouring Si", "isotope": "17O", "quadrupole_coupling_size_MHz": 2.67, "highest_NQR_line_MHz": 0.8}, "O3": {"Vzz_1e21_V_per_m2": 9.72, "asymmetry": 0.14, "Vzz_axis": "towards a neighbouring Ge", "isotope": "17O", "quadrupole_coupling_size_MHz": 6.01, "highest_NQR_line_MHz": 1.8}, "O4": {"Vzz_1e21_V_per_m2": 4.2, "asymmetry": 0.04, "Vzz_axis": "towards a neighbouring Si", "isotope": "17O", "quadrupole_coupling_size_MHz": 2.6, "highest_NQR_line_MHz": 0.779}, "O5": {"Vzz_1e21_V_per_m2": 9.86, "asymmetry": 0.02, "Vzz_axis": "along b (towards a neighbouring Ge)", "isotope": "17O", "quadrupole_coupling_size_MHz": 6.1, "highest_NQR_line_MHz": 1.83}, "O6": {"Vzz_1e21_V_per_m2": 4.64, "asymmetry": 0.1, "Vzz_axis": "towards a neighbouring Si", "isotope": "17O", "quadrupole_coupling_size_MHz": 2.88, "highest_NQR_line_MHz": 0.861}, "O7": {"Vzz_1e21_V_per_m2": 4.92, "asymmetry": 0.52, "Vzz_axis": "towards a neighbouring Si", "isotope": "17O", "quadrupole_coupling_size_MHz": 3.05, "highest_NQR_line_MHz": 0.872}, "O8": {"Vzz_1e21_V_per_m2": 8.07, "asymmetry": 0.51, "Vzz_axis": "at 20° to its shortest bond (to Si)", "isotope": "17O", "quadrupole_coupling_size_MHz": 4.99, "highest_NQR_line_MHz": 1.43}, "O9": {"Vzz_1e21_V_per_m2": 9.6, "asymmetry": 0.55, "Vzz_axis": "at 30° to its shortest bond (to Si)", "isotope": "17O", "quadrupole_coupling_size_MHz": 5.95, "highest_NQR_line_MHz": 1.69}}}, "ground_state": {"method": "r²SCAN", "program": "dft", "energy_above_hull_meV_per_atom": 10, "magnetic_order": "none"}, "notes_on_the_results": {"notes": ["By Löwdin's projections, O3's p orbital along the axis of Vzz holds 1.53 electrons, and the two across it 1.77 each on average; O5's p orbital along the axis of Vzz holds 1.56 electrons, and the two across it 1.80 each on average; O9's p orbital along the axis of Vzz holds 1.55 electrons, and the two across it 1.79 each on average. These counts move charge from anions to cations, so they compare only between sites with like neighbours, and to about 0.03 electron. In our tests such counts followed large changes of a gradient, but not always those of about 10%."]}, "run_times": {"this_property": ["r²SCAN single point with electric field gradients (30 atoms, 96 k-points): 15 s on 16 vCPUs (AMD EPYC).", "r²SCAN single point (30 atoms, 96 k-points): 27 s on 16 vCPUs (AMD EPYC).", "Together these used 11 vCPU-minutes."]}}